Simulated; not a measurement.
{"formula": "Sr2ZnP2", "space_group": "Cmc2_1", "property": "point defect", "of": {"defect": "interstitial Sr"}, "method": {"name": "HSE06 supercell at one k-point, with the atoms held where r²SCAN+rVV10 left them after a search in PBEsol, and corrected for its size", "program": "VASP 6.6.1, with our DFT code for the band gap and the permittivities, and pydefect 0.10.1 for the correction"}, "notes": ["Charges from +2 to 0 were calculated, in a supercell of 50 atoms whose images lie 11.1 Å apart. There, at one mean-value k-point, away from Γ, VASP relaxed seven defect structures with PBEsol, and then, with r²SCAN+rVV10, the best at each charge that the defect held. A relaxation stops, often at its first step in the second functional, once it is predicted to gain under 4 meV more in the first or 8 meV in the second, and that gain is counted. One that runs out of steps may have up to 50 meV left. The size correction (after Kumagai and Oba) uses a static permittivity of 14.3 to 18.2 by axis.", "Only its likeliest places were calculated, so a lower one may have been missed. Only the nearest neighbours are listed, so longer bonds may be left out.", "The remaining notes are on the crystal's structure and ground state.", "The gap in r²SCAN+rVV10 is typically 20 to 30% too narrow, by our tests."], "caution": "Some of these results are doubtful; see the notes after them.", "values": {"host_band_gap_eV": 1.54, "stable_charges": [2, 1, 0], "further_charges_may_be_stable": true, "transition_levels": [{"charges": "+2/+1", "above_valence_band_eV": 1.28, "below_conduction_band_eV": 0.27}, {"charges": "+1/0", "above_valence_band_eV": 1.33, "below_conduction_band_eV": 0.21}]}, "structure": {"cell": {"a": 4.197, "b": 16.093, "c": 7.395}, "sites": [["Sr", "4a", 0, 0.0348, 0], ["Sr", "4a", 0, 0.2064, 0.3281], ["Zn", "4a", 0, 0.4054, 0.1412], ["P", "4a", 0, 0.165, 0.7215], ["P", "4a", 0, 0.4385, 0.7982]], "relaxed_in": "r²SCAN+rVV10", "starting_structure": "a calculated one from the Alexandria database"}, "ground_state": {"method": "r²SCAN+rVV10", "program": "our DFT code", "energy_above_hull_meV_per_atom": 0, "magnetic_order": "none"}, "notes_on_the_results": {"notes": ["VASP then ran HSE06 on three of the defect's structures and on the perfect cell, with the atoms held. Those are the states that were stable in r²SCAN or might become so, and the hybrid hasn't tested any other charge. The valence-band top is the perfect cell's highest level, moved by r²SCAN's step from its k-point to the true top, and the gap of 1.5 eV is HSE06's by our DFT code.", "As the Fermi level rises through the gap, the defect's charge goes from +2 to +1, then 0. (+2/+1) lies 1.28 eV above the valence-band top and 0.27 eV below the conduction-band bottom. (+1/0) lies 1.33 eV above the valence-band top and 0.21 eV below the conduction-band bottom. No negative state was found to be stable in the gap.", "Counting from the valence-band top, the study from r²SCAN+rVV10's energies, in the same gap, has (+2/+1) at 1.16 eV; (+1/0) at 1.25 eV.", "At a charge of +2, it has 4 P at 2.85 to 2.94 Å, 3 Sr at 3.10 to 3.34 Å and 1 Zn at 3.13 Å, and one Sr atom has moved 1.0 Å away from it. At a charge of +1, with one unpaired electron and 36% of the atoms' spin on one Zn and one Sr, it has 4 P at 2.90 to 3.01 Å, 4 Sr at 3.08 to 3.51 Å and 2 Zn at 3.25 to 3.40 Å, and one Sr atom has moved 1.2 Å away from it. At a charge of 0, it has 4 P at 2.90 to 3.02 Å, 4 Sr at 3.05 to 3.50 Å and 2 Zn at 3.11 to 3.29 Å, and one Sr atom has moved 1.2 Å away from it.", "No run was made at a negative charge, since the search stops where PBEsol shows no level of the defect's own for more electrons, so such a state isn't ruled out.", "The charge +1 is stable by only 0.03 eV, which is within this method's error, so it may not be stable at all."], "on_the_method": {"known_error": "This sort of defect wasn't checked systematically, but donors' levels deeper than 0.1 eV were 0.3 eV from measured ones on average, and anion vacancies' 0.5 eV."}}, "run_times": {"this_property": ["Our DFT code, r²SCAN single point, 2 runs (10 atoms): 15 s (160 k-points) and 18 s (48 k-points) on 4 vCPUs (AMD EPYC).", "Our DFT code, r²SCAN single point with band energies, 2 runs (10 atoms, 48 k-points): 11 s (bands at 8 k-points) and 24 s (bands at 66 k-points) on 4 vCPUs (AMD EPYC).", "Our DFT code, HSE06 single point (10 atoms, 80 k-points): 48 s on 16 vCPUs (AMD EPYC).", "Our DFT code, r²SCAN single point with band energies (10 atoms, 80 k-points, bands at 4 k-points): 19 s on 4 vCPUs (Intel Xeon).", "Our DFT code, r²SCAN DFPT Γ-point phonons, permittivity and Born charges with their ground state (10 atoms, 120 k-points, 540-point k-mesh for the density and further k-points of its own for the field's response): 68 s on 16 vCPUs (AMD EPYC).", "pydefect, finite-size charge corrections, 9 runs: 2 to 3 s each on 4 vCPUs, summing to 20 s.", "Its runs, timed or not, include those on the perfect crystal, and the semilocal search for the defect's structures."]}}